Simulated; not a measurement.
{"formula": "KNaPuSe3", "space_group": "P2_1/m", "property": "orbital make-up of the electronic states", "method": {"name": "r²SCAN+rVV10, with Löwdin's projections of the states", "program": "our DFT code", "known_error": "In our tests on 61 crystals, our DFT code and VASP agreed within 0.05 eV on a centre and 1 point on a share nine times in ten, but another choice of orbitals often changes a share by 10 to 60% of itself, and typically moves a centre by 0.1 eV, or by 0.3 for an early metal's d and 0.7 for a metal's p."}, "notes": ["Our DFT code projects the states on free atoms' orbitals, made orthogonal by Löwdin's method, and our own script averages over energy, so counts and shares are approximate.", "A shell's centre is the mean energy of the middle 80% of its filled states, over all its element's atoms, and its marks are the means around their 10% and 90% points. Its count includes its share of the bonds, so a formally empty shell has one too.", "Energies are from the valence-band top, and states are counted down to −12 eV, or −17 for K 3p, Pu 6d and Se 4p. A shell may have gaps between its marks, so its centre is a mean and needn't be a level. Weight in a distant band can pull a mark far out, and the centre too.", "In reality the 5f states of Pu are much changed by spin–orbit coupling and by correlation, which are left out, so their figures are only a rough guide.", "The shares of the highest filled and the lowest empty state are means over any states that are degenerate with them. Those within 0.3 eV can differ, since a flatter band nearby can outweigh that state.", "The rest of the states lies in shells that aren't named, such as most elements' outer s, or in no orbital, as between the atoms. Most metals' empty p shells aren't projected on, so their neighbours' counts and shares take in part of that weight.", "The d shell of Pu is wide enough to take in part of the neighbours' states, so its weight in the filled states can be too high.", "These states are calculated without spin–orbit coupling, which would split Se 4p.", "The remaining notes are on the crystal's structure and ground state.", "A partly filled 5f shell has several states in r²SCAN, and a calculation can end in one that is up to 0.1 eV per atom above the lowest, with another gap and another ranking of the magnetic orders.", "r²SCAN puts the filled 5f levels of plutonium too high and the empty ones too low, so the real gap may be much wider than r²SCAN's.", "r²SCAN+rVV10 can choose the wrong magnetic order, or give one to a crystal that really has none."], "caution": "The crystal's structure or ground state is in some doubt; see the notes after the results.", "values": {"filled_shells": {"K 3p": {"electrons_per_atom": 6.0, "centre_eV": -13.28, "lower_mark_eV": -13.4, "upper_mark_eV": -12.9}, "Pu 6d": {"electrons_per_atom": 2.4, "centre_eV": null, "lower_mark_eV": null, "upper_mark_eV": -1.1}, "Pu 5f": {"electrons_per_atom": 5.1, "centre_eV": -1.4, "lower_mark_eV": -2.2, "upper_mark_eV": -0.5}, "Se 4p": {"electrons_per_atom": 4.7, "centre_eV": -1.66, "lower_mark_eV": -3.0, "upper_mark_eV": -0.6}}, "shares_within_0.3_eV_of_the_valence_band_top_percent": {"Se 4p": 52, "Pu 5f": 43, "Pu 6d": 2, "the rest": 2}, "shares_within_0.3_eV_of_the_conduction_band_bottom_percent": {"Pu 5f": 82, "Se 4p": 15, "Pu 6d": 2, "the rest": 1}, "shares_of_the_highest_filled_state_percent": {"Pu 5f": 52, "Se 4p": 45, "Pu 6d": 1, "the rest": 2}, "shares_of_the_lowest_empty_state_percent": {"Pu 5f": 98, "Se 4p": 1, "the rest": 1}, "other_spins_edge_below_the_valence_band_top_eV": 0.41, "other_spins_edge_above_the_conduction_band_bottom_eV": 1.49, "top_and_bottom_have_opposite_spins": false}, "structure": {"cell": {"a": 7.684, "b": 4.28, "c": 10.25, "beta": 92.01}, "sites": [["K", "2e", 0.0796, 0.25, 0.1618], ["Na", "2e", 0.7632, 0.25, 0.5067], ["Pu", "2e", 0.4162, 0.25, 0.8144], ["Se", "2e", 0.1181, 0.25, 0.667], ["Se", "2e", 0.4405, 0.25, 0.3264], ["Se", "2e", 0.6944, 0.25, 0.0151]], "relaxed_in": "r²SCAN+rVV10", "starting_structure": "a calculated one from the Alexandria database"}, "ground_state": {"method": "r²SCAN+rVV10", "program": "our DFT code", "energy_above_hull_meV_per_atom": 57, "magnetic_order": "ferromagnetic", "kind_of_order_is_decided_in_this_method": false}, "notes_on_the_results": {"notes": ["Part of Pu 6d lies far down, among the s bands, which pull its lower mark down to −12.0 eV, and can pull its centre too, which comes out at −3.80 eV, so neither is given as a value.", "The highest energy at which K 3p holds most of the states is −13.13 eV, and the next band begins 0.45 eV above that.", "The remaining notes are on the crystal's structure and ground state.", "The ground state's moments on plutonium are the spins alone, without the orbital moments that spin–orbit coupling brings. The real moments on plutonium, and their order, may be quite different, or they may vanish.", "The magnetic order is undecided, since the lowest states are too close to rank with confidence.", "The magnetic order is in doubt, since the runs that ranked the orders may have filled the orbitals differently.", "An earlier run with moments ended about 11 meV per atom below the ground state that is given, in a state of the electrons that the final runs didn't find again. So the crystal's energy is probably too high by about that, and the differences between its magnetic orders are in doubt."]}, "run_times": {"this_property": ["Our DFT code, r²SCAN+rVV10 single point with density of states (12 atoms, 84 k-points, 624-point k-mesh for the density of states, spin-polarised): 2.0 min on 16 vCPUs (Intel Xeon)."]}}